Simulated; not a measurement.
{"formula": "KMnTiS3", "space_group": "P-1", "property": "electric field gradients and quadrupole couplings", "method": {"name": "r²SCAN", "program": "dft", "known_error": "In our tests on 74 crystals, none a known magnet or with a U, 83 quadrupole couplings lay typically 10% from the measured ones, but small ones can be far off, and in four salts with nearly degenerate d orbitals Fe's Mössbauer splittings were mostly 1.6 to 3 times too large."}, "notes": ["The gradients are for atoms at rest. Vzz is the tensor's principal value of largest size. A coupling is the size of eQVzz/h, for the isotope's tabulated quadrupole moment Q (Stone, IAEA, INDC(NDS)-0833, 2021). A site's number counts its element's sites in the structure's order.", "The gradients are those of the magnetic state, whose order, uneven filling of the orbitals or slight distortion can give a site a gradient or an asymmetry that the structure's symmetry forbids. Where it makes a site's atoms differ, the largest is given. An NQR line leaves out the hyperfine field of that order, which would split it.", "The remaining notes are on the crystal's structure and ground state.", "r²SCAN can choose the wrong magnetic order, or give one to a crystal that really has none."], "caution": "Some of these results are doubtful; see the notes after them.", "values": {"sites": {"K1": {"Vzz_1e21_V_per_m2": 1.19, "asymmetry": 0.97, "isotope": "39K", "quadrupole_coupling_size_MHz": 1.73, "highest_NQR_line_MHz": 0.99}, "K2": {"Vzz_1e21_V_per_m2": 1.41, "asymmetry": 0.53, "isotope": "39K", "quadrupole_coupling_size_MHz": 2.06, "highest_NQR_line_MHz": 1.08}, "Mn1": {"Vzz_1e21_V_per_m2": -2.54, "asymmetry": 0.95, "Vzz_axis": "at 17° to its shortest bond (to S)", "isotope": "55Mn", "quadrupole_coupling_size_MHz": 20.3, "highest_NQR_line_MHz": 5.41}, "Mn2": {"Vzz_1e21_V_per_m2": -3.36, "asymmetry": 0.42, "Vzz_axis": "towards a neighbouring S", "isotope": "55Mn", "quadrupole_coupling_size_MHz": 26.8, "highest_NQR_line_MHz": 7.78}, "Ti1": {"Vzz_1e21_V_per_m2": 4.69, "asymmetry": 0.6, "isotope": "49Ti", "quadrupole_coupling_size_MHz": 28.0, "highest_NQR_line_MHz": 5.77}, "Ti2": {"Vzz_1e21_V_per_m2": 5.35, "asymmetry": 0.37, "isotope": "49Ti", "quadrupole_coupling_size_MHz": 32.0, "highest_NQR_line_MHz": 6.75}, "Ti3": {"Vzz_1e21_V_per_m2": 3.37, "asymmetry": 0.39, "isotope": "49Ti", "quadrupole_coupling_size_MHz": 20.1, "highest_NQR_line_MHz": 4.24}, "S1": {"Vzz_1e21_V_per_m2": 3.32, "asymmetry": 0.63, "isotope": "33S", "quadrupole_coupling_size_MHz": 5.57, "highest_NQR_line_MHz": 2.96}, "S2": {"Vzz_1e21_V_per_m2": 2.91, "asymmetry": 0.39, "isotope": "33S", "quadrupole_coupling_size_MHz": 4.89, "highest_NQR_line_MHz": 2.5}, "S3": {"Vzz_1e21_V_per_m2": -0.95, "asymmetry": 0.39, "isotope": "33S", "quadrupole_coupling_size_MHz": 1.59, "highest_NQR_line_MHz": 0.816}, "S4": {"Vzz_1e21_V_per_m2": -0.72, "asymmetry": 0.58, "isotope": "33S", "quadrupole_coupling_size_MHz": 1.21, "highest_NQR_line_MHz": 0.64}, "S5": {"Vzz_1e21_V_per_m2": 0.76, "asymmetry": 0.2, "isotope": "33S", "quadrupole_coupling_size_MHz": 1.27, "highest_NQR_line_MHz": 0.641}, "S6": {"Vzz_1e21_V_per_m2": -1.52, "asymmetry": 0.61, "isotope": "33S", "quadrupole_coupling_size_MHz": 2.56, "highest_NQR_line_MHz": 1.35}}}, "structure": {"cell": {"a": 7.377, "b": 7.398, "c": 10.469, "alpha": 69.49, "beta": 84.59, "gamma": 75.19}, "sites": [["K", "2i", 0.4856, 0.0057, 0.2522], ["K", "2i", 0.4872, 0.5027, 0.2478], ["Mn", "2i", 0.0677, 0.3538, 0.7446], ["Mn", "2i", 0.0723, 0.8529, 0.761], ["Ti", "1a", 0, 0, 0], ["Ti", "1c", 0, 0.5, 0], ["Ti", "2i", 0.002, 0.2456, 0.5107], ["S", "2i", 0.122, 0.3452, 0.2502], ["S", "2i", 0.1306, 0.8459, 0.2489], ["S", "2i", 0.2293, 0.9219, 0.5522], ["S", "2i", 0.2299, 0.2163, 0.9493], ["S", "2i", 0.2342, 0.4241, 0.5435], ["S", "2i", 0.2398, 0.7105, 0.9584]], "relaxed_in": "r²SCAN", "starting_structure": "a calculated one from the Alexandria database"}, "ground_state": {"method": "r²SCAN", "program": "dft", "energy_above_hull_meV_per_atom": 56, "magnetic_order": "ferrimagnetic", "kind_of_order_is_decided_in_this_method": false}, "notes_on_the_results": {"notes": ["By Löwdin's projections, Mn1's d orbitals hold 5.53 electrons, and dxy + dx²−y² − (dxz + dyz)/2 − dz² is −0.05, with z along the axis of Vzz; Mn2's d orbitals hold 5.53 electrons, and dxy + dx²−y² − (dxz + dyz)/2 − dz² is −0.07, with z along the axis of Vzz. These counts move charge from anions to cations, so they compare only between sites with like neighbours, and to about 0.03 electron. A positive imbalance makes Vzz more positive, but uneven p orbitals, which aren't counted, often outweigh it.", "Where the asymmetry is near 1, Vzz's sign and axis say little.", "The remaining notes are on the crystal's structure and ground state.", "The crystal's relaxation began in space group Cmcm with 12 atoms in the primitive cell, and didn't keep that symmetry.", "The magnetic order is undecided, since the runs disagree on how the lowest states rank.", "Against the structure on which the magnetic orders were first compared, the lowest one's relaxation shifts atoms by up to 0.11 Å.", "Calculated moments can open a gap as narrow as this crystal's in one that is really a metal, as r²SCAN's do in TaSe₂, though a real gap may also be wider."]}, "run_times": {"this_property": ["r²SCAN single point with electric field gradients (24 atoms, 270 k-points, spin-polarised): 7.0 min on 16 vCPUs (Intel Xeon).", "r²SCAN single point (24 atoms, 270 k-points, spin-polarised): 5.1 min on 16 vCPUs (Intel Xeon).", "Together these used 3.2 vCPU-hours."]}}